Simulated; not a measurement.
{"formula": "BaNiIrP2", "space_group": "I-4m2", "property": "orbital make-up of the electronic states", "method": {"name": "r²SCAN, with Löwdin's projections of the states", "program": "our DFT code", "known_error": "In our tests on 61 crystals, our DFT code and VASP agreed within 0.05 eV on a centre and 1 point on a share nine times in ten, but another choice of orbitals often changes a share by 10 to 60% of itself, and typically moves a centre by 0.1 eV, or by 0.3 for an early metal's d and 0.7 for a metal's p."}, "notes": ["Our DFT code projects the states on free atoms' orbitals, made orthogonal by Löwdin's method, and our own script averages over energy, so counts and shares are approximate.", "A shell's centre is the mean energy of the middle 80% of its filled states, over all its element's atoms, and its marks are the means around their 10% and 90% points. Its count includes its share of the bonds, so a formally empty shell has one too.", "Energies are from the Fermi level, and states are counted down to −12 eV, or −17 for Ba 5p and P 3p. A shell may have gaps between its marks, so its centre is a mean and needn't be a level. Weight in a distant band can pull a mark far out, and the centre too.", "Densities of states are of both spins, and are converged to about 5%, except beside narrow peaks and in dips. Those at the Fermi level are averaged over about 0.1 eV, so beside a steep edge they take in its tail.", "The rest of the states lies in shells that aren't named, such as most elements' outer s, or in no orbital, as between the atoms. Most metals' empty p shells aren't projected on, so their neighbours' counts and shares take in part of that weight.", "The empty d shell of Ba is projected on for the shares, and not for the counts.", "The d shell of Ba is wide enough to take in part of the neighbours' states, so its weight at the Fermi level can be too high.", "These states are calculated without spin–orbit coupling, which would split Ba 5p and Ir 5d."], "values": {"filled_shells": {"Ba 5p": {"electrons_per_atom": 6.0, "centre_eV": -14.04, "lower_mark_eV": -14.6, "upper_mark_eV": -12.9}, "Ni 3d": {"electrons_per_atom": 8.9, "centre_eV": -2.52, "lower_mark_eV": -4.5, "upper_mark_eV": -1.0}, "Ir 5d": {"electrons_per_atom": 8.0, "centre_eV": -4.14, "lower_mark_eV": -6.7, "upper_mark_eV": -1.4}, "P 3p": {"electrons_per_atom": 3.9, "centre_eV": -4.59, "lower_mark_eV": -6.8, "upper_mark_eV": -1.2}}, "states_at_the_fermi_level_per_eV_per_atom": 0.67, "mean_states_per_eV_per_atom_in_ranges_from_the_fermi_level": {"−1.5 to 0 eV": 0.45, "−0.3 to 0 eV": 0.88, "0 to 0.3 eV": 0.71, "0 to 1.5 eV": 0.56}, "shares_at_the_fermi_level_percent": {"P 3p": 26, "Ni 3d": 26, "Ir 5d": 21, "Ba 5d": 17, "the rest": 10}, "states_at_the_fermi_level_per_eV_per_atom_of_its_element": {"Ba 5d": 0.56, "Ni 3d": 0.86, "Ir 5d": 0.71, "P 3p": 0.44}}, "structure": {"cell": {"a": 3.927, "c": 12.517}, "sites": [["Ba", "2a", 0, 0, 0], ["Ni", "2c", 0, 0.5, 0.25], ["Ir", "2d", 0, 0.5, 0.75], ["P", "4e", 0, 0, 0.3462]], "relaxed_in": "r²SCAN", "starting_structure": "a calculated one from the Open Quantum Materials Database"}, "ground_state": {"method": "r²SCAN", "program": "our DFT code", "energy_above_hull_meV_per_atom": 51, "magnetic_order": "none"}, "notes_on_the_results": {"notes": ["Within 1.5 eV of the Fermi level the density of states, per eV and atom and averaged over about 0.1 eV, is highest (0.95) at −0.20 eV. It stays above half of that from −0.47 to +0.68 eV. Within 1.5 eV of the Fermi level it is lowest (0.21) at −0.95 eV."]}, "run_times": {"this_property": ["Our DFT code, r²SCAN single point with density of states, 2 runs (5 atoms, 10×10×10 k-mesh, 18×18×18 k-mesh for the density of states): 19 to 21 s each on 16 vCPUs (AMD EPYC).", "Of these, the runs added for the analysis of the shells (methods run: r²SCAN) used 5.1 vCPU-minutes.", "Of these, the runs added for the analysis of the Fermi level (methods run: r²SCAN) used 5.6 vCPU-minutes.", "A calculation may also rest on runs that weren't added for it."]}}